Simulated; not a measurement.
{"formula": "CsCoNpS3", "space_group": "Cmcm", "property": "Mössbauer parameters", "of": {"nucleus": "237Np"}, "method": {"name": "r²SCAN+rVV10", "program": "dft", "known_error": "In our tests its isomer shifts missed 6 measured ones by 6 mm/s on average, of a range of 92."}, "notes": ["The parameters are for atoms at rest. They are calculated with harder PAW data than usual. Velocities are for the γ ray of 59.54 keV. The coupling is eQVzz, for the ground level's tabulated quadrupole moment Q of +3886 mb (Stone, IAEA, INDC(NDS)-0833, 2021).", "The isomer shift is against NpAl₂, from the density at the nucleus by a straight line that is fitted to the measured shifts of 6 sites. So few sites, of which only one is in a metal, make the known error itself unsure. The one of Np(VI) was missed by 16 mm/s when it was left out of the fit. We haven't compared this nucleus's calculated couplings with measured ones.", "Spin–orbit coupling is left out, which can move the gradients at and beside Np. In our tests it moved some heavy elements' by next to nothing, and Bi's in Bi₂Se₃ by over half.", "The gradients are those of the magnetic state, whose order, uneven filling of the orbitals or slight distortion can give a site a gradient or an asymmetry that the structure's symmetry forbids.", "The remaining notes are on the crystal's structure and ground state.", "A partly filled 5f shell has several states in r²SCAN, and a calculation can end in one that is up to 0.1 eV per atom above the lowest, with another gap and another ranking of the magnetic orders.", "The ground state's moments on neptunium are the spins alone, without the orbital moments that spin–orbit coupling brings. The real moments on neptunium, and their order, may be quite different, or they may vanish.", "r²SCAN puts the filled 5f levels of neptunium too high and the empty ones too low, so the real gap may be much wider than r²SCAN's.", "The ground state's two gaps alone don't show whether spin–orbit coupling has inverted the bands.", "r²SCAN+rVV10 can choose the wrong magnetic order, or give one to a crystal that really has none."], "caution": "The crystal's structure or ground state is in some doubt; see the notes after the results.", "structure": {"cell": {"a": 3.954, "b": 15.221, "c": 10.348}, "sites": [["Cs", "4c", 0, 0.266, 0.25], ["Co", "4c", 0, 0.5428, 0.25], ["Np", "4a", 0, 0, 0], ["S", "4c", 0, 0.9526, 0.25], ["S", "8f", 0, 0.3836, 0.5592]], "relaxed_in": "r²SCAN+rVV10", "starting_structure": "a calculated one from the Alexandria database"}, "values": {"sites": {"Np": {"isomer_shift_mm_per_s": 2, "quadrupole_coupling_mm_per_s": null}}}, "ground_state": {"method": "r²SCAN+rVV10", "program": "dft", "energy_above_hull_meV_per_atom": 0, "magnetic_order": "antiferromagnetic", "kind_of_order_is_decided_in_this_method": false}, "notes_on_the_results": {"notes": ["At Np the calculation gives a quadrupole coupling eQVzz of +25.26 mm/s, from Vzz = +12.9 at 52° to its shortest bond (to S) and η = 0.50, with Vzz in 10²¹ V/m².", "No quadrupole coupling is given as a value, since the f shell may be partly filled, and this calculation can't be relied on for which of its orbitals are filled.", "No hyperfine field is given, since at Np it usually comes mostly from the 5f electrons' orbital moment, which needs spin–orbit coupling.", "The remaining notes are on the crystal's structure and ground state.", "The magnetic order is undecided, since the lowest states are too close to rank with confidence.", "The gap depends on the order: in r²SCAN+rVV10 and on the same k-points, another state, with a net moment of 1.0 μB per formula unit, has a gap that is 0.07 eV narrower."]}, "run_times": {"this_property": ["r²SCAN+rVV10 single point with electric field gradients (24 atoms, 60 k-points, spin-polarised, 800 eV cutoff): 14 min on 32 vCPUs (Intel Xeon)."]}}